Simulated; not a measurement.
{"formula": "Ca3SnF2", "space_group": "Cmcm", "property": "effective masses", "method": {"name": "r²SCAN without spin–orbit coupling or phonons, as the bare bands' conductivity masses, averaged over each edge's carriers at 300 K", "program": "The DFT code and BoltzTraP2 26.3.1", "known_error": "In our tests against HSE06 with spin–orbit coupling, r²SCAN's mean masses were 8% off for the electrons of 12 semiconductors and 13% off for the holes of nine, which were mostly too light."}, "notes": ["A carrier's mass is the harmonic mean over directions.", "The distance to the next band is the least at one k-point, among the states within 0.1 eV of the edge.", "Spin–orbit coupling on its heavy atoms can change the masses markedly.", "The remaining notes are on the crystal's structure and ground state.", "The gap in r²SCAN is typically 20 to 30% too narrow, by our tests."], "structure": {"cell": {"a": 8.976, "b": 11.615, "c": 5.262}, "sites": [["Ca", "4c", 0, 0.1114, 0.25], ["Ca", "8g", 0.2013, 0.3865, 0.25], ["Sn", "4c", 0, 0.6959, 0.25], ["F", "8e", 0.1529, 0, 0]], "relaxed_in": "r²SCAN", "starting_structure": "a calculated one from the Alexandria database"}, "values": {"electron_mass_mₑ": 0.65, "electron_masses_by_direction_mₑ": {"along c": 0.25, "along a": 1.7, "along b": 7.2}, "electron_density_of_states_mass_mₑ": 1.5, "effective_density_of_conduction_states_at_300_K_per_cm3": 4.5e+19, "conduction_bottom_at": "Γ", "distance_to_the_next_conduction_band_eV": 0.22, "hole_mass_mₑ": 1.5, "hole_masses_by_direction_mₑ": {"along a": 0.66, "along c": 2.7, "along b": 12}, "hole_density_of_states_mass_mₑ": 3.9, "effective_density_of_valence_states_at_300_K_per_cm3": 1.9e+20, "valence_top_at": "Γ", "distance_to_the_next_valence_band_eV": 0.02}, "ground_state": {"method": "r²SCAN", "program": "dft", "energy_above_hull_meV_per_atom": 8, "magnetic_order": "none"}, "run_times": {"this_property": ["r²SCAN single point with band energies, 2 runs (12 atoms, 45 k-points): 8 s (bands at 1 k-point) and 15 s (bands at 42 k-points) on 4 vCPUs (AMD EPYC).", "r²SCAN single point with band energies, 5 runs (12 atoms, 45 k-points): from 9 s (bands at 250 k-points) to 16 s (bands at 320 k-points) on 16 vCPUs (AMD EPYC), summing to 61 s.", "BoltzTraP2, band interpolation and Boltzmann transport (12 atoms, 5 bands, 731 irreducible k-points): 25 s on 4 vCPUs (AMD EPYC).", "Together these used 19 vCPU-minutes."]}}